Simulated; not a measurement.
{"formula": "Y3VO7", "space_group": "C222_1", "property": "Pockels effect", "method": {"name": "r²SCAN perturbation theory for χ⁽²⁾, the Raman tensors, the Born charges and the vibrations at Γ, in a clamped cell at 0 K and at low optical frequency", "program": "The DFT code, with our own scripts for combining those by Veithen, Gonze and Ghosez's formula", "known_error": "In our tests of χ⁽²⁾, from which the electrons' part follows, on 17 crystals with gaps over 1.5 eV in r²SCAN, a main entry was typically 15% from the one measured with infrared light and at worst 3 times it, in NaNO₂, and small entries were far rougher."}, "notes": ["The electrons' response keeps r²SCAN's own gap, which is about 1.8 eV on its k-mesh, though a mesh can miss the band edges. The electrons' part of r doesn't rest on the vibrations, and is given for its own best directions.", "The remaining notes are on the crystal's structure and ground state.", "The gap in r²SCAN is typically 20 to 30% too narrow, by our tests."], "caution": "Some of these results are doubtful; see the notes after them.", "structure": {"cell": {"a": 7.475, "b": 10.297, "c": 7.247}, "sites": [["Y", "4a", 0.05, 0, 0], ["Y", "8c", 0.2308, 0.2721, 0.7623], ["V", "4a", 0.5089, 0, 0], ["O", "4b", 0, 0.1292, 0.25], ["O", "4b", 0, 0.5578, 0.25], ["O", "4b", 0, 0.8596, 0.25], ["O", "8c", 0.164, 0.3763, 0.0478], ["O", "8c", 0.1975, 0.3767, 0.4792]], "relaxed_in": "r²SCAN", "starting_structure": "a guess, made by putting other elements into another crystal's structure, and relaxing or resizing it with learned potentials"}, "values": {"largest_r_pm_per_V": null, "largest_n3r_pm_per_V": null, "largest_n3r_over_the_permittivity_along_the_field_pm_per_V": null, "largest_electrons_part_pm_per_V": 0.16, "refractive_indices_for_light_polarised": {"along a": 2.239, "along b": 2.279, "along c": 2.336}}, "ground_state": {"method": "r²SCAN", "program": "dft", "energy_above_hull_meV_per_atom": 71, "magnetic_order": "none"}, "notes_on_the_results": {"notes": ["No r is given. A vibration at Γ is imaginary, at 283i cm⁻¹, so in r²SCAN the crystal would distort, unless zero-point motion or heat holds it. The ions' response is given only at a minimum. That vibration's kinetic energy is 77% V and 21% O. Moving the atoms along the vibration at 283i cm⁻¹ would lower the space group to P2_1.", "The remaining notes are on the crystal's structure and ground state.", "An estimate puts this formula's other structure higher. It rests on a stored DFT result in the DFT code's r²SCAN+rVV10, shifted by a fit to the scale of the DFT code's r²SCAN. Only the shift depends on a structure that a learned potential relaxed."]}, "run_times": {"this_property": ["r²SCAN DFPT Raman tensors and χ⁽²⁾ with their ground state (22 atoms, 4×4×4 k-mesh, 5×5×5 k-mesh for the density and further k-points of its own for the field's response): 3.6 min on 16 vCPUs (AMD EPYC).", "r²SCAN DFPT Γ-point phonons, permittivity and Born charges with their ground state (22 atoms, 60 k-points, further k-points of its own for the field's response): 1.9 min on 16 vCPUs (AMD EPYC).", "Together these used 88 vCPU-minutes."]}}